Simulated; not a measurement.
{"material": "amorphous SiO₂/largely crystalline HfO₂ with an oxide layer of 50% Po and 50% Ti", "family": "dipole layers between amorphous silica and largely crystalline hafnia", "design": {"dopant": "Po", "codopant": "Ti", "share": 50}, "added_cations_1e14_per_cm2": {"Po": 3.63, "Ti": 3.63}, "method": "Learned potentials made this structure. NEP89 quenched the two films, and PET-MAD relaxed them, and then, with every mass set to 25 u, melted the middle of the stack at 5000 K, held it at 3200 K for 4.5 ps, cooled it to 1400 K in 9 ps and then to 100 K, and relaxed it. r²SCAN at 500 eV (PAW, Γ point, dipole correction) then relaxed it for up to 12 steps, towards 0.12 eV/Å. Atoms tagged 0 stayed where the potentials put them, and those tagged 2 moved as one body. The undoped stacks' and crystalline oxides' values were calculated beforehand in the DFT code, with the same PAW files. A threshold shift is the vacuum step of a blank, which is the same stack with a layer of HfO₂, less this stack's.", "check_against_measurements": "This method missed its check: for six elements, differences between mean shifts were 0.32 V off, where 0.25 was allowed and predicting no change gives 0.44. That supports a large change's direction, and not its size. The other quantities are unchecked. No measured shift was compared for Po. Measured with Ti alone, in other stacks: about +0.25 V for 1 nm of its oxide (Maeng et al., Applied Physics Letters 96, 082905, 2010).", "limits": "There is no silicon channel, gate metal or fixed charge, and the layer was put at the interface by hand. The potentials have no explicit long-range electrostatics. PET-MAD's energies favour large dipoles more than r²SCAN's do, so it probably exaggerates differences between layers. The slab's free faces can set its gap. The melt's height is fixed by an assumed volume for each oxide, which the added thickness mostly repeats.", "note": "This is one small glass. Its step scatters from glass to glass by 0.6 to 1.2 V, depending on the layer, so only the mean of many is a prediction. A state's shares are as the DFT code divides it among the atoms, and another division would give other shares.", "zero_of_the_shifts": "The blank only adds HfO₂ to HfO₂, which should shift nothing, yet its vacuum step lies 0.26 ± 0.05 V from that of the stack with no layer, for an unknown cause. So the zero of these shifts is unsure by about that much, and those from the blank were mostly more negative than the measured ones.", "threshold_shift_of_all_cells_V": {"mean": -0.823, "standard_error": 0.069, "cells": 125, "mean_from_the_stack_with_no_layer": -0.55}, "r2SCAN": {"vacuum_step_hafnia_less_silica_eV": -0.754, "slab_gap_eV": 2.679, "highest_filled_state_shares": {"O": 0.95, "Si": 0.0, "Hf": 0.05, "Po": 0.0, "Ti": 0.0}, "lowest_empty_state_shares": {"O": 0.24, "Si": 0.03, "Hf": 0.0, "Po": 0.03, "Ti": 0.7}, "threshold_shift_V": -0.668, "largest_force_left_eV_per_angstrom": 0.189, "dopants": {"Po": {"effective_coordination_number": 3.41, "oxygen_bond_angstrom": 2.067, "share_of_its_oxygens_on_Si": 0.5, "share_of_its_oxygens_on_Hf": 0.43}, "Ti": {"effective_coordination_number": 4.13, "oxygen_bond_angstrom": 1.866, "share_of_its_oxygens_on_Si": 0.39, "share_of_its_oxygens_on_Hf": 0.61}}, "Si_O_Si_bridges": 40, "oxygens_on_one_Si": 16, "O_O_bonds": 0}, "structure_from_the_learned_potentials": {"cell_angstrom": [10.5, 10.5, 30.0], "elements": "O O Si O O O O O O Si Si O Si Si Si O O O Si O O O Si O O O Si Si O O Si O O O Si O Si O O Si O O O O O Si O Si O Si Si O O Si Si Si O O O O O Si O O O O Si Si O O O O Hf Hf O Hf O O Hf O Hf O O Hf Hf O Hf O Hf O O O O O O Hf O O O O O Hf O Hf O O Hf Hf O O Hf O O O O O O O O O Hf O O O O Hf O O Hf Hf Hf O O Hf O Hf Hf O O O O O Hf O Po O O O O Ti O O O Ti O O O O Po O Ti Po O Po Ti O O O", "tags": "100001000111110101000100000111101001000111011101100111001001000100101010111212121111222121222211111122111121212122212122121122121111222222221122111111111111111111111111", "positions_angstrom": [[5.179, 4.082, 10.432], [2.27, 1.735, 8.676], [4.449, 5.534, 6.478], [8.019, 7.15, 5.486], [8.524, 3.012, 6.71], [0.334, 4.515, 10.778], [5.318, 6.712, 5.738], [0.569, 9.319, 8.926], [6.514, 10.289, 7.976], [3.004, 0.813, 9.824], [4.34, 9.64, 17.3], [6.051, 8.53, 10.184], [0.632, 0.929, 11.774], [4.461, 8.063, 13.711], [6.81, 8.898, 8.793], [8.42, 3.444, 11.136], [5.598, 1.404, 6.113], [8.336, 9.067, 9.381], [6.651, 0.181, 6.378], [6.735, 7.722, 7.684], [9.37, 0.597, 8.129], [0.039, 9.982, 12.22], [8.494, 4.187, 7.823], [1.124, 5.967, 8.601], [9.398, 8.479, 7.177], [2.342, 7.92, 7.455], [1.857, 1.486, 7.088], [9.831, 3.291, 10.401], [4.384, 1.463, 10.384], [2.194, 6.251, 10.963], [7.662, 3.008, 12.491], [7.057, 4.287, 8.523], [3.763, 6.776, 12.952], [2.818, 5.676, 6.384], [5.484, 4.293, 8.868], [1.202, 7.558, 13.005], [4.62, 2.615, 6.611], [8.17, 0.663, 5.941], [8.886, 5.684, 7.407], [6.624, 8.228, 11.694], [2.104, 0.669, 11.155], [6.738, 6.637, 12.063], [1.88, 10.378, 6.856], [5.545, 8.797, 12.767], [10.321, 1.767, 10.636], [0.812, 5.946, 10.173], [4.791, 5.529, 8.074], [2.252, 6.343, 12.567], [6.264, 2.303, 12.057], [1.972, 9.331, 8.09], [1.638, 6.504, 7.135], [7.392, 4.451, 13.19], [0.755, 2.122, 12.951], [7.79, 6.02, 13.153], [9.27, 1.555, 6.806], [6.573, 7.714, 6.064], [10.286, 7.182, 10.52], [0.367, 1.914, 6.529], [4.869, 4.063, 5.878], [3.754, 3.133, 12.375], [4.868, 2.918, 8.212], [9.285, 6.987, 6.524], [3.149, 9.836, 9.082], [0.609, 3.747, 15.3], [9.59, 3.572, 8.851], [6.321, 9.27, 5.591], [4.887, 2.716, 11.304], [9.541, 9.507, 8.433], [3.327, 9.217, 13.912], [3.066, 2.214, 6.291], [1.842, 4.944, 13.277], [0.346, 6.641, 6.133], [4.879, 4.534, 20.429], [8.13, 4.568, 20.279], [5.621, 2.919, 15.087], [3.05, 0.739, 22.977], [8.125, 8.784, 11.96], [8.3, 9.83, 22.498], [4.848, 9.896, 20.425], [6.549, 7.425, 24.512], [8.129, 5.795, 16.527], [9.713, 0.511, 20.8], [1.968, 7.04, 15.712], [9.788, 2.146, 15.086], [10.05, 5.986, 22.988], [3.046, 4.612, 24.462], [8.304, 3.322, 24.085], [6.523, 5.974, 20.794], [4.802, 8.573, 24.082], [6.559, 0.425, 20.897], [1.302, 7.102, 22.696], [4.799, 1.857, 22.691], [4.801, 7.104, 22.694], [3.048, 9.862, 24.445], [0.813, 0.744, 15.074], [8.205, 9.706, 20.423], [4.602, 5.883, 18.928], [3.29, 0.644, 20.901], [10.072, 6.25, 16.935], [8.216, 0.193, 18.578], [10.049, 7.424, 24.511], [3.05, 5.985, 22.988], [6.462, 8.628, 19.861], [1.342, 4.543, 20.275], [8.404, 3.726, 16.049], [8.908, 3.169, 19.173], [6.549, 5.989, 22.985], [2.706, 1.632, 19.29], [10.054, 2.172, 24.505], [3.275, 4.636, 15.674], [8.3, 8.576, 24.083], [3.602, 8.316, 20.446], [8.305, 4.581, 22.505], [1.304, 1.856, 22.686], [1.296, 9.828, 22.498], [6.417, 3.44, 20.127], [6.552, 9.868, 24.454], [1.193, 0.344, 18.639], [4.806, 9.829, 22.499], [10.055, 4.614, 24.463], [9.921, 1.528, 19.063], [3.05, 2.169, 24.512], [4.95, 7.388, 15.097], [5.784, 10.024, 16.644], [4.796, 4.578, 22.506], [4.8, 3.321, 24.087], [9.253, 8.222, 19.467], [6.551, 4.615, 24.456], [1.447, 5.267, 16.445], [6.268, 7.002, 18.766], [7.814, 9.756, 16.897], [3.335, 3.382, 20.005], [8.299, 7.105, 22.694], [10.052, 0.737, 22.978], [6.55, 2.175, 24.508], [1.3, 8.572, 24.083], [6.55, 0.739, 22.98], [3.053, 7.422, 24.514], [10.05, 9.866, 24.453], [8.302, 1.856, 22.692], [10.278, 1.774, 17.075], [7.488, 6.385, 14.714], [1.303, 3.321, 24.084], [1.3, 4.577, 22.503], [1.564, 8.797, 14.815], [0.96, 2.613, 19.884], [10.062, 5.386, 20.734], [7.799, 5.637, 18.568], [8.581, 2.148, 13.474], [1.457, 0.812, 16.848], [2.882, 5.851, 20.802], [8.01, 1.03, 15.85], [9.272, 6.591, 12.896], [3.108, 7.15, 19.273], [7.408, 7.731, 17.159], [4.243, 0.206, 18.584], [1.724, 5.123, 18.376], [1.508, 7.793, 18.58], [6.756, 2.607, 16.656], [2.624, 2.059, 17.242], [10.287, 7.868, 18.055], [5.117, 5.225, 14.918], [4.456, 8.143, 17.971], [2.364, 3.081, 13.924], [9.841, 8.136, 11.994], [2.887, 9.835, 16.49], [6.098, 5.096, 16.706], [9.829, 9.117, 16.791]]}, "structure_after_r2SCAN": {"cell_angstrom": [10.5, 10.5, 30.0], "elements": "O O Si O O O O O O Si Si O Si Si Si O O O Si O O O Si O O O Si Si O O Si O O O Si O Si O O Si O O O O O Si O Si O Si Si O O Si Si Si O O O O O Si O O O O Si Si O O O O Hf Hf O Hf O O Hf O Hf O O Hf Hf O Hf O Hf O O O O O O Hf O O O O O Hf O Hf O O Hf Hf O O Hf O O O O O O O O O Hf O O O O Hf O O Hf Hf Hf O O Hf O Hf Hf O O O O O Hf O Po O O O O Ti O O O Ti O O O O Po O Ti Po O Po Ti O O O", "tags": "100001000111110101000100000111101001000111011101100111001001000100101010111212121111222121222211111122111121212122212122121122121111222222221122111111111111111111111111", "positions_angstrom": [[5.129, 4.118, 10.432], [2.27, 1.735, 8.676], [4.449, 5.534, 6.478], [8.019, 7.15, 5.486], [8.524, 3.012, 6.71], [0.281, 4.578, 10.79], [5.318, 6.712, 5.738], [0.569, 9.319, 8.926], [6.514, 10.289, 7.976], [2.989, 0.813, 9.833], [3.946, 9.716, 17.412], [6.016, 8.587, 10.18], [0.633, 0.975, 11.79], [4.302, 8.289, 13.702], [6.81, 8.898, 8.793], [8.375, 3.483, 11.155], [5.598, 1.404, 6.113], [8.338, 9.057, 9.381], [6.651, 0.181, 6.378], [6.735, 7.722, 7.684], [9.37, 0.597, 8.129], [-0.03, 10.075, 12.293], [8.494, 4.187, 7.823], [1.124, 5.967, 8.601], [9.398, 8.479, 7.177], [2.342, 7.92, 7.455], [1.857, 1.486, 7.088], [9.79, 3.339, 10.42], [4.311, 1.527, 10.463], [2.122, 6.357, 10.961], [7.6, 3.149, 12.534], [7.057, 4.287, 8.523], [3.632, 6.978, 12.962], [2.818, 5.676, 6.384], [5.484, 4.293, 8.868], [1.078, 7.714, 12.975], [4.62, 2.615, 6.611], [8.17, 0.663, 5.941], [8.886, 5.684, 7.407], [6.521, 8.374, 11.729], [2.046, 0.588, 11.116], [6.604, 6.806, 12.178], [1.88, 10.378, 6.856], [5.411, 8.994, 12.752], [10.308, 1.833, 10.683], [0.754, 6.006, 10.168], [4.791, 5.529, 8.074], [2.136, 6.519, 12.559], [6.19, 2.435, 12.146], [1.972, 9.331, 8.09], [1.638, 6.504, 7.135], [7.342, 4.607, 13.196], [0.903, 2.151, 12.931], [7.661, 6.183, 13.259], [9.27, 1.555, 6.806], [6.573, 7.714, 6.064], [10.195, 7.209, 10.539], [0.367, 1.914, 6.529], [4.869, 4.063, 5.878], [3.68, 3.225, 12.46], [4.868, 2.918, 8.212], [9.285, 6.987, 6.524], [3.149, 9.836, 9.082], [0.389, 3.942, 15.397], [9.59, 3.572, 8.851], [6.321, 9.27, 5.591], [4.809, 2.8, 11.37], [9.541, 9.507, 8.433], [3.141, 9.413, 13.921], [3.066, 2.214, 6.291], [1.742, 5.118, 13.289], [0.346, 6.641, 6.133], [4.407, 4.616, 20.577], [7.666, 4.667, 20.412], [5.354, 3.26, 15.363], [2.563, 0.796, 23.122], [8.024, 8.934, 11.967], [7.813, 9.888, 22.643], [4.398, 9.944, 20.576], [6.062, 7.482, 24.657], [7.856, 6.032, 16.7], [9.227, 0.616, 20.946], [1.625, 7.241, 15.705], [9.51, 2.383, 15.307], [9.562, 6.043, 23.133], [2.559, 4.669, 24.607], [7.816, 3.379, 24.23], [6.05, 6.042, 20.915], [4.314, 8.63, 24.227], [6.086, 0.49, 21.033], [0.814, 7.16, 22.841], [4.311, 1.914, 22.836], [4.313, 7.162, 22.839], [2.561, 9.92, 24.59], [0.433, 0.946, 15.197], [7.739, 9.792, 20.565], [4.152, 5.931, 19.043], [2.825, 0.68, 21.039], [9.781, 6.492, 17.038], [7.76, 0.319, 18.709], [9.561, 7.482, 24.656], [2.563, 6.043, 23.133], [6.03, 8.708, 19.926], [0.881, 4.631, 20.417], [8.066, 3.957, 16.265], [8.407, 3.235, 19.294], [6.062, 6.046, 23.13], [2.258, 1.694, 19.462], [9.567, 2.229, 24.65], [3.025, 4.931, 15.854], [7.813, 8.633, 24.228], [3.228, 8.319, 20.545], [7.818, 4.638, 22.65], [0.817, 1.913, 22.831], [0.808, 9.885, 22.643], [5.933, 3.545, 20.163], [6.065, 9.925, 24.599], [0.742, 0.412, 18.774], [4.318, 9.886, 22.644], [9.568, 4.672, 24.608], [9.474, 1.624, 19.227], [2.563, 2.226, 24.657], [4.769, 7.648, 15.11], [5.387, 10.166, 16.789], [4.308, 4.636, 22.651], [4.312, 3.379, 24.232], [8.917, 8.408, 19.594], [6.063, 4.672, 24.601], [1.149, 5.483, 16.552], [5.822, 7.061, 18.834], [7.432, 9.916, 17.012], [2.871, 3.448, 20.16], [7.811, 7.162, 22.839], [9.565, 0.794, 23.124], [6.063, 2.232, 24.653], [0.813, 8.629, 24.228], [6.063, 0.796, 23.125], [2.565, 7.48, 24.659], [9.562, 9.923, 24.598], [7.814, 1.913, 22.837], [9.905, 1.945, 17.249], [7.323, 6.515, 14.813], [0.816, 3.378, 24.229], [0.813, 4.634, 22.648], [1.371, 8.991, 14.797], [0.508, 2.702, 20.013], [9.596, 5.444, 20.871], [7.455, 5.79, 18.722], [8.512, 2.334, 13.566], [1.041, 0.888, 16.996], [2.414, 5.922, 20.939], [7.618, 1.265, 15.987], [9.141, 6.779, 12.992], [2.676, 7.175, 19.382], [7.104, 7.916, 17.314], [3.775, 0.225, 18.727], [1.321, 5.283, 18.51], [1.179, 7.973, 18.618], [6.503, 2.775, 16.883], [2.219, 2.111, 17.404], [9.947, 8.121, 18.168], [4.85, 5.492, 15.13], [4.052, 8.185, 18.0], [2.247, 3.283, 13.951], [9.742, 8.236, 11.987], [2.515, 9.937, 16.546], [5.75, 5.562, 16.907], [9.477, 9.374, 16.902]]}, "run_times": ["melt and quench of 2 cells with the learned potential PET-MAD, 64 runs (168 atoms): 2,137 to 4,847 s each on 4 vCPUs (AMD EPYC, Intel Xeon).", "r²SCAN relaxation, 127 runs (168 atoms): 443 to 2,405 s each on 16 vCPUs (AMD EPYC, Intel Xeon).", "HSE06 single point, 4 runs (168 atoms): 873 to 1,854 s each on 16 vCPUs (AMD EPYC, Intel Xeon)."]}